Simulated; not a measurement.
{"formula": "CsHgNpTe3", "space_group": "Cmcm", "property": "effective masses", "method": {"name": "r²SCAN+rVV10 without spin–orbit coupling or phonons, as the bare bands' conductivity masses, averaged over each edge's carriers at 300 K", "program": "The DFT code and BoltzTraP2 26.3.1", "known_error": "We have no test on magnets or on f bands, whose masses depend strongly on the functional."}, "notes": ["A carrier's mass is the harmonic mean over directions.", "The distance to the next band is the least at one k-point, among the states within 0.1 eV of the edge.", "A density-of-states mass is that of one band with both spins which would hold as many carriers.", "The moments are held in their order, which a real crystal may have lost at 300 K. Another order, even of nearly the same energy, can halve or double a heavy mass.", "In reality an actinide's 5f bands are much changed by spin–orbit coupling and by correlation, which are left out, so the figures for any edge that is made of them are only a rough guide.", "The remaining notes are on the crystal's structure and ground state.", "A partly filled 5f shell has several states in r²SCAN, and a calculation can end in one that is up to 0.1 eV per atom above the lowest, with another gap and another ranking of the magnetic orders.", "The ground state's moments on neptunium are the spins alone, without the orbital moments that spin–orbit coupling brings. The real moments on neptunium, and their order, may be quite different, or they may vanish.", "The ground state's two gaps alone don't show whether spin–orbit coupling has inverted the bands.", "With moments on an open 5f shell, the gap in r²SCAN+rVV10 was typically one to two thirds of HSE06's in our tests, both without spin–orbit coupling, which may narrow them.", "With spin–orbit coupling a gap in r²SCAN+rVV10 is usually too narrow, unless the bands are inverted, so it needn't be nearer the real one than the gap without.", "r²SCAN+rVV10 can choose the wrong magnetic order, or give one to a crystal that really has none."], "caution": "Some of these results are doubtful; see the notes after them.", "structure": {"cell": {"a": 4.578, "b": 16.619, "c": 11.929}, "sites": [["Cs", "4c", 0, 0.251, 0.25], ["Hg", "4c", 0, 0.5441, 0.25], ["Np", "4a", 0, 0, 0], ["Te", "4c", 0, 0.9344, 0.25], ["Te", "8f", 0, 0.3715, 0.5476]], "relaxed_in": "r²SCAN+rVV10", "starting_structure": "a calculated one from the Open Quantum Materials Database"}, "values": {"electron_mass_mₑ": 0.36, "electron_masses_by_direction_mₑ": {"along a": 0.22, "along c": 0.38, "along b": 0.82}, "electron_density_of_states_mass_mₑ": 0.24, "effective_density_of_conduction_states_at_300_K_per_cm3": 3e+18, "conduction_bottom_at": "Γ", "distance_to_the_next_conduction_band_of_its_spin_eV": 0.54, "distance_to_the_conduction_bottom_of_the_other_spin_eV": 0.06, "hole_mass_mₑ": 0.58, "hole_masses_by_direction_mₑ": {"along c": 0.27, "along a": 0.76, "along b": 4.6}, "hole_density_of_states_mass_mₑ": 0.74, "effective_density_of_valence_states_at_300_K_per_cm3": 1.6e+19, "valence_top_at": "Γ", "distance_to_the_next_valence_band_of_its_spin_eV": 0.0, "distance_to_the_valence_top_of_the_other_spin_eV": 0.89}, "ground_state": {"method": "r²SCAN+rVV10", "program": "dft", "energy_above_hull_meV_per_atom": 0, "magnetic_order": "ferromagnetic", "kind_of_order_is_decided_in_this_method": false}, "notes_on_the_results": {"notes": ["The gap of these bands, 0.59 eV, is well under HSE06's, 1.29, so a light band's mass is probably too light.", "The remaining notes are on the crystal's structure and ground state.", "The magnetic order is undecided, since the lowest states are too close to rank with confidence.", "The gap depends on the order: in r²SCAN+rVV10 and on the same k-points, another state, with opposed spins and no net moment, has a gap that is 0.07 eV wider."]}, "run_times": {"this_property": ["r²SCAN+rVV10 single point with band energies, 6 runs (12 atoms, 96 k-points, spin-polarised): from 78 s (bands at 246 k-points) to 5.0 min (bands at 320 k-points) on 16 vCPUs, summing to 20 min.", "BoltzTraP2, band interpolation and Boltzmann transport (12 atoms, 7 bands, 644 irreducible k-points): 11 s on 4 vCPUs (AMD EPYC).", "Together these used 5.4 vCPU-hours."]}}